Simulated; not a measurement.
{"formula": "TaC", "space_group": "Fm-3m", "property": "dilute substitutional solute", "of": {"solute": "Pt"}, "method": {"name": "r²SCAN supercell, relaxed in a fixed cell and corrected for its strain", "program": "dft", "known_error": "In pure non-magnetic metals, plain r²SCAN missed 22 measured heats of solution by 0.13 eV on average and up to 0.5, 32 changes of volume by 0.6 Å³ and up to 3.8, with transition metals' the worst, and 18 bindings with a vacancy by 0.07 eV and up to 0.2, and all three heats at saturation were 0.3 to 0.7 eV too high; no compound was checked."}, "notes": ["One atom of Pt took the place of one of C or Ta in a supercell of 54 atoms that repeats every 9.5 Å, and the atoms were relaxed in the fixed cell. Each of two unlike sites was calculated.", "No site between the atoms was calculated. Each relaxation kept its starting symmetry, so a lower form with less would have been missed. Zero-point motion and the entropy of vibrations are left out.", "The values leave out spin–orbit coupling."], "caution": "Some of these results are doubtful; see the notes after them.", "values": {"replaces": "C", "heat_of_solution_from_its_element_eV": 3.53, "chemical_potential_of_the_replaced_atom_for_that_heat_from_its_element_eV": -0.36, "heat_of_solution_at_saturation_eV": 4.24, "change_of_volume_Å3_per_solute_atom": 15.1, "strongest_binding_with_a_neighbouring_vacancy_eV": -0.26, "that_vacancy_is_of": "C"}, "structure": {"cell": {"a": 4.462}, "sites": [["Ta", "4a", 0, 0, 0], ["C", "4b", 0.5, 0.5, 0.5]], "relaxed_in": "r²SCAN", "starting_structure": "a measured one from the Crystallography Open Database"}, "ground_state": {"method": "r²SCAN", "program": "dft", "energy_above_hull_meV_per_atom": 0, "magnetic_order": "none"}, "notes_on_the_results": {"notes": ["Its heat of solution on C is 3.53 eV, counted from fcc Pt (space group Fm-3m). That is for the growth of the host that favours the solute most, with a chemical potential, counted from the element at 0 K, of −0.36 eV for C, in equilibrium with solid Ta₆C₅ (structure by analogy). It would be 4.11 eV on Ta, in the growth that favours each. So those differences aren't site preferences. In a growth in which the host is poorest in C, the Pt prefers the site of C to that of Ta by 0.94 eV. In a growth in which the host is poorest in Ta, the Pt prefers the site of C to that of Ta by 0.22 eV. At saturation the heat on C is 4.24 eV, with chemical potentials, counted from the elements at 0 K, of −0.72 eV for Pt and −0.36 eV for C, in equilibrium with solid Ta₆C₅ (structure by analogy) and solid TaPt₂ from the Materials Project. That heat depends on how stable solid Ta₆C₅ really is, for which only a predicted structure was used. The higher that is, the less dissolves.", "Relaxing moves the nearest atoms: 6 Ta by 0.23 Å outwards on average. By the cell's stress and the host's bulk modulus, each atom of Pt would swell the crystal by 15.1 Å³, or 136% of a mean atom's volume. For the fixed cell's strain, 0.26 eV has been taken off its energy there. For so large a misfit, larger cells changed the heats by up to 0.2 eV in our tests. The Pt has next to no moment.", "Its binding energy with a vacancy of C at 3.16 Å is −0.26 eV, so they repel. There the Pt, which is on C, moves 0.13 Å towards the empty site. That is counted from the solute and the vacancy in cells of their own, with every cell corrected for its strain. A lone vacancy takes 0.29 eV on C and 2.22 eV on Ta, in the growth for which the heat of solution is given.", "With a vacancy of Ta at 2.23 Å, the Pt moves over half way into the empty site, and the cell lies 3.31 eV under the two apart. That can part into other defects than those two, so it isn't counted as a binding, though it may be bound."]}, "run_times": {"this_property": ["Choice of a supercell: 5 s on 16 vCPUs (Intel Xeon).", "r²SCAN single point, 3 runs (2 atoms, 18×18×18 k-mesh): 5 to 10 s each on 4 vCPUs (Intel Xeon), summing to 22 s.", "r²SCAN single point, 17 runs: from 12 s (53 atoms, 3×3×3 k-mesh, spin-polarised) to 76 s (53 atoms, 6×6×6 k-mesh) on 16 vCPUs, summing to 8.0 min.", "r²SCAN relaxation in a fixed cell, 12 runs (3×3×3 k-mesh): from 7 s (54 atoms, 5 steps) to 38 s (53 atoms, 10 steps) on 16 vCPUs, summing to 4.0 min.", "Together these used 3.2 vCPU-hours.", "Its runs, timed or not, include those on the perfect crystal, but not any shared ones behind its elements' energies and its competing phases."]}}